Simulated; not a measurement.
{"formula": "Cu2HgSiS4", "space_group": "Pmn2_1", "property": "Pockels effect", "method": {"name": "r²SCAN perturbation theory for χ⁽²⁾, the Raman tensors, the Born charges and the vibrations at Γ, in a clamped cell at 0 K and at low optical frequency", "program": "The DFT code, with our own scripts for combining those by Veithen, Gonze and Ghosez's formula", "known_error": "In our tests on three crystals whose gaps in r²SCAN are under 1.5 eV, CdSe's r was 0.9 times the measured one, GaAs's 1.4 times, and CuCl's had the wrong sign."}, "notes": ["r is in Voigt's notation, with x, y and z along a, b and c. Symmetry gives the entries that aren't listed, and all change sign in the inverted crystal.", "Each largest value is over all polarisations of the light and directions of the field. The field's sense, which isn't given, is the one that makes r positive, and its parts' signs follow that.", "A field E changes the refractive index n by −n³rE/2.", "The tests that give the known error had no compound of Hg.", "The values leave out spin–orbit coupling.", "The remaining notes are on the crystal's structure and ground state.", "r²SCAN puts Cu's and Ag's filled d levels too high, so such a compound's gap is typically 0.6 to 1.1 eV too narrow, and can close."], "caution": "Some of these results are doubtful; see the notes after them.", "structure": {"cell": {"a": 7.611, "b": 6.447, "c": 6.267}, "sites": [["Cu", "4b", 0.2489, 0.1734, 0], ["Hg", "2a", 0, 0.3479, 0.4949], ["Si", "2a", 0, 0.6812, 0.0056], ["S", "2a", 0, 0.3575, 0.0894], ["S", "2a", 0, 0.7117, 0.6648], ["S", "4b", 0.2228, 0.8407, 0.1362]], "relaxed_in": "r²SCAN", "starting_structure": "a calculated one from the Materials Project"}, "values": {"largest_r_pm_per_V": 3.33, "largest_n3r_pm_per_V": 82.3, "largest_n3r_over_the_permittivity_along_the_field_pm_per_V": 6.67, "of_the_largest_r": {"light_polarised": "along c", "field": "along c", "electrons_part_pm_per_V": 1.67, "ions_part_pm_per_V": 1.66, "clamped_permittivity_along_the_field": 12.3, "vibrations_that_give_most": [{"frequency_cm-1": 64, "part_pm_per_V": 0.69, "kinetic_energy": "44% on Hg, 40% on Cu and 14% on S"}, {"frequency_cm-1": 176, "part_pm_per_V": 0.51, "kinetic_energy": "43% on Cu, 40% on S and 15% on Si"}, {"frequency_cm-1": 290, "part_pm_per_V": 0.47, "kinetic_energy": "84% on S and 12% on Si"}]}, "r_pm_per_V": {"r33": 3.33, "r51": -3.03, "r13": -2.28, "r23": -1.6, "r42": -1.3}, "electrons_parts_pm_per_V": {"r33": 1.67, "r51": -1.28, "r13": -1.33, "r23": -0.06, "r42": -0.05}, "ions_parts_pm_per_V": {"r33": 1.66, "r51": -1.75, "r13": -0.95, "r23": -1.54, "r42": -1.25}, "refractive_indices_for_light_polarised": {"along a": 2.853, "along b": 2.75, "along c": 2.913}}, "ground_state": {"method": "r²SCAN", "program": "dft", "energy_above_hull_meV_per_atom": 0, "magnetic_order": "none"}, "notes_on_the_results": {"notes": ["The electrons' response keeps r²SCAN's own gap, which is about 0.7 eV on its k-mesh, though a mesh can miss the band edges. The cell is clamped, as above its acoustic resonances, so the part that a piezoelectric strain adds is left out.", "The product n³r is largest for about the same light and field as r.", "The ratio of n³r to the clamped permittivity along the field is largest for about the same light and field as r.", "The k-points, the basis and the real-space grids leave an error of up to about 25% of the largest entry of χ⁽²⁾ or of the Raman tensors. That is the program's own bound, whose part from the k-points was 2 to 25 times the true error in our tests. Where copper's 3d shell is filled, it lies too high in r²SCAN, which tends to make the gap far too narrow, so the electrons' response may be several times too large."]}, "run_times": {"this_property": ["r²SCAN DFPT Raman tensors and χ⁽²⁾ with their ground state (16 atoms, 48 k-points, 8×8×8 k-mesh for the field's response in a reduced basis): 21 min on 16 vCPUs (AMD EPYC).", "r²SCAN DFPT Γ-point phonons, permittivity and Born charges with their ground state (16 atoms, 120 k-points, 1,200-point k-mesh for the field's response in a reduced basis): 18 min on 16 vCPUs (AMD EPYC).", "Together these used 11 vCPU-hours."]}}